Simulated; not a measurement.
{"formula": "SrCa8As6", "space_group": "R-3", "property": "point defect", "of": {"defect": "interstitial H"}, "method": {"name": "DD-RSH-CAM supercell at one k-point, with the atoms held where r²SCAN+rVV10 left them after a search in PBEsol, and corrected for its size", "program": "VASP 6.6.1, with our DFT code for the band gap and the permittivities, and pydefect 0.10.1 for the correction", "known_error": "Hydrogen's levels were 0.13 eV from measured ones on average in eight semiconductors."}, "notes": ["Charges from +1 to −1 were calculated, in a supercell of 60 atoms whose images lie 12.0 Å apart. There, at one mean-value k-point, away from Γ, VASP relaxed eleven defect structures with PBEsol, and then, with r²SCAN+rVV10, the best at each charge that the defect held. A relaxation stops, often at its first step in the second functional, once it is predicted to gain under 4 meV more in the first or 8 meV in the second, and that gain is counted. One that runs out of steps may have up to 50 meV left. The size correction (after Kumagai and Oba) uses a static permittivity of 12.7 to 16.7 by axis.", "VASP then ran DD-RSH-CAM on four of the defect's structures and on the perfect cell, with the atoms held. Those are the states that were stable in r²SCAN or might become so, and the hybrid hasn't tested any other charge. The valence-band top is the perfect cell's highest level, moved by r²SCAN's step from its k-point to the true top, and the gap of 2.3 eV is DD-RSH-CAM's by our DFT code. DD-RSH-CAM's share of exact exchange falls from 100% at short range to 15% at long range, which is the inverse of the crystal's electronic permittivity, and is half way between at 0.4 Å.", "Only its likeliest places were calculated, so a lower one may have been missed. Only the nearest neighbours are listed, so longer bonds may be left out.", "The remaining notes are on the crystal's structure and ground state.", "The gap in r²SCAN+rVV10 is typically 20 to 30% too narrow, by our tests."], "values": {"host_band_gap_eV": 2.33, "stable_charges": [1, -1], "transition_levels": [{"charges": "+1/-1", "above_valence_band_eV": 1.05, "below_conduction_band_eV": 1.28}]}, "structure": {"cell": {"a": 8.282, "c": 21.805}, "sites": [["Sr", "3a", 0, 0, 0], ["Ca", "6c", 0, 0, 0.333], ["Ca", "18f", 0.0006, 0.335, 0.7816], ["As", "18f", 0.0008, 0.3375, 0.9224]], "relaxed_in": "r²SCAN+rVV10", "starting_structure": "a calculated one from the Alexandria database"}, "ground_state": {"method": "r²SCAN+rVV10", "program": "our DFT code", "energy_above_hull_meV_per_atom": 20, "magnetic_order": "none"}, "notes_on_the_results": {"notes": ["As the Fermi level rises through the gap, the defect's charge goes from +1 to −1. (+1/−1) lies 1.05 eV above the valence-band top and 1.28 eV below the conduction-band bottom. It takes more than one electron at once (negative U), and there the charge 0 lies 0.49 eV higher.", "Counting from the valence-band top, the study from r²SCAN+rVV10's energies, in HSE06's gap of 2.0 eV, has (+1/−1) at 0.74 eV. That puts (+1/−1) 1.31 eV below HSE06's conduction-band bottom.", "At a charge of +1, it has 1 As at 1.57 Å. At a charge of −1, it has 3 Ca at 2.44 to 2.64 Å."]}, "run_times": {"this_property": ["Our DFT code, r²SCAN DFPT permittivity and Born charges with their ground state (15 atoms, 50 k-points, further k-points of its own for the field's response): 25 s on 16 vCPUs (AMD EPYC).", "Our DFT code, RPA@r²SCAN dielectric matrix at one q-point with its ground state (15 atoms, 1 k-point, 1,801 empty bands, 150 eV screening cutoff): 1.8 min on 16 vCPUs (Intel Xeon).", "Our DFT code, DD-RSH-CAM single point (15 atoms, 3×3×3 k-mesh): 95 s on 16 vCPUs (Intel Xeon).", "Our DFT code, DD-RSH-CAM's screened stand-in single point with band energies (15 atoms, 3×3×3 k-mesh, bands at 4 k-points): 2.5 min on 16 vCPUs (Intel Xeon).", "Our DFT code, r²SCAN single point, 2 runs (15 atoms): 11 s (3×3×3 k-mesh) and 18 s (98 k-points) on 4 vCPUs (AMD EPYC).", "Our DFT code, r²SCAN single point with band energies, 2 runs (15 atoms, 3×3×3 k-mesh): 10 s (bands at 31 k-points) and 11 s (bands at 44 k-points) on 16 vCPUs (AMD EPYC).", "Our DFT code, r²SCAN single point with band energies (15 atoms, 3×3×3 k-mesh, bands at 7 k-points): 15 s on 4 vCPUs (AMD EPYC).", "Our DFT code, HSE06 single point with band energies (15 atoms, 3×3×3 k-mesh, bands at 4 k-points): 1.8 min on 16 vCPUs (AMD EPYC).", "Our DFT code, r²SCAN single point with band energies (15 atoms, 4×4×4 k-mesh, bands at 4 k-points): 9 s on 4 vCPUs (AMD EPYC).", "Our DFT code, r²SCAN DFPT Γ-point phonons, permittivity and Born charges with their ground state (15 atoms, 50 k-points, further k-points of its own for the field's response): 70 s on 16 vCPUs (Intel Xeon).", "pydefect, finite-size charge corrections, 19 runs: 2 to 4 s each on 4 vCPUs, summing to 47 s.", "Its runs, timed or not, include those on the perfect crystal, and the semilocal search for the defect's structures."]}}